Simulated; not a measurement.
{"formula": "Sr2AuIn7", "space_group": "P4mm", "property": "Mössbauer parameters", "of": {"nucleus": "197Au"}, "method": {"name": "r²SCAN", "program": "dft", "known_error": "Those of linear gold(I) were 11 to 38% too small, and those of square-planar gold(III) up to 1.9 mm/s off, most of all where the measured one is near zero."}, "notes": ["Spin–orbit coupling is left out, which can move the gradients at and beside Au and In. In our tests it moved some heavy elements' by next to nothing, and Bi's in Bi₂Se₃ by over half.", "The line was fitted to shifts from −1.47 to +2.45 mm/s, so one outside that range may be further off."], "values": {"sites": {"Au": {"isomer_shift_mm_per_s": null, "quadrupole_splitting_mm_per_s": -1.33, "Vzz_1e21_V_per_m2": -12.6, "asymmetry": 0, "Vzz_axis": "along c (towards a neighbouring In)"}}}, "structure": {"cell": {"a": 4.706, "c": 12.466}, "sites": [["Sr", "1a", 0, 0, 0], ["Sr", "1b", 0.5, 0.5, 0.4856], ["Au", "1a", 0, 0, 0.3797], ["In", "1a", 0, 0, 0.5948], ["In", "1b", 0.5, 0.5, 0.1093], ["In", "1b", 0.5, 0.5, 0.8847], ["In", "2c", 0.5, 0, 0.2552], ["In", "2c", 0.5, 0, 0.7412]], "relaxed_in": "r²SCAN", "starting_structure": "a guess, made by putting other elements into another crystal's structure, and relaxing or resizing it with learned potentials"}, "ground_state": {"method": "r²SCAN", "program": "dft", "energy_above_hull_meV_per_atom": 0, "magnetic_order": "none"}, "notes_on_the_results": {"notes": ["The parameters are for atoms at rest. Velocities are for the γ ray of 77.3 keV. The splitting has the sign of eQVzz, for the ground level's tabulated quadrupole moment Q of +547 mb (Stone, IAEA, INDC(NDS)-0833, 2021).", "At Au the isomer shift comes out as +3.16 mm/s.", "By Löwdin's projections in the DFT code, Au's d orbitals hold 9.63 electrons, and dxy + dx²−y² − (dxz + dyz)/2 − dz² is 0.00, with z along the axis of Vzz. These counts move charge from anions to cations, so they compare only between sites with like neighbours, and to about 0.03 electron. A positive imbalance makes Vzz more positive, but uneven p orbitals, which aren't counted, often outweigh it.", "The isomer shift is against a source in Pt, from the density at the nucleus by a straight line that is fitted to the measured shifts of 12 sites. It misses those by nearly a fifth of their range, so the shift isn't given as a value."]}, "run_times": {"this_property": ["r²SCAN single point with electric field gradients (10 atoms, 1,568 k-points): 2.9 min on 4 vCPUs (Intel Xeon).", "r²SCAN single point with electric field gradients on a coarser k-mesh as a check (10 atoms, 726 k-points): 40 s on 4 vCPUs (Intel Xeon).", "r²SCAN single point (10 atoms, 324 k-points): 36 s on 4 vCPUs (AMD EPYC).", "Together these used 16 vCPU-minutes."]}}